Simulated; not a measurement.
{"formula": "Li3Nb7O19", "space_group": "P6_3/m", "property": "orbital make-up of the electronic states", "method": {"name": "r²SCAN, with Löwdin's projections of the states", "program": "our DFT code", "known_error": "In our tests on 61 crystals, our DFT code and VASP agreed within 0.05 eV on a centre and 1 point on a share nine times in ten, but another choice of orbitals often changes a share by 10 to 60% of itself, and typically moves a centre by 0.1 eV, or by 0.3 for an early metal's d and 0.7 for a metal's p."}, "notes": ["Our DFT code projects the states on free atoms' orbitals, made orthogonal by Löwdin's method, and our own script averages over energy, so counts and shares are approximate.", "A shell's centre is the mean energy of the middle 80% of its filled states, over all its element's atoms, and its marks are the means around their 10% and 90% points. Its count includes its share of the bonds, so a formally empty shell has one too.", "What a shell has below the lowest energy that is counted, as in the 2s bands of N, O and F, is left out, so its count can be short.", "Energies are from the valence-band top, and states are counted down to −12 eV. A shell may have gaps between its marks, so its centre is a mean and needn't be a level. Weight in a distant band can pull a mark far out, and the centre too.", "The shares of the highest filled and the lowest empty state are means over any states that are degenerate with them. Those within 0.3 eV can differ, since a flatter band nearby can outweigh that state.", "The rest of the states lies in shells that aren't named, such as most elements' outer s, or in no orbital, as between the atoms. Most metals' empty p shells aren't projected on, so their neighbours' counts and shares take in part of that weight.", "The remaining notes are on the crystal's structure and ground state.", "The gap in r²SCAN is typically 20 to 30% too narrow, by our tests."], "structure": {"cell": {"a": 6.251, "c": 19.899}, "sites": [["Li", "6g", 0.5, 0, 0], ["Nb", "2b", 0, 0, 0], ["Nb", "12i", 0.0284, 0.3344, 0.155], ["O", "4e", 0, 0, 0.1642], ["O", "4f", "1/3", "2/3", 0.1402], ["O", "6h", 0.0753, 0.3642, 0.25], ["O", "12i", 0.0581, 0.291, 0.0547], ["O", "12i", 0.0897, 0.4235, 0.6495]], "relaxed_in": "r²SCAN", "starting_structure": "a calculated one from the Materials Project"}, "values": {"filled_shells": {"Nb 4d": {"electrons_per_atom": 2.4, "centre_eV": -3.85, "lower_mark_eV": -5.4, "upper_mark_eV": -1.8}, "O 2p": {"electrons_per_atom": 4.9, "centre_eV": -2.41, "lower_mark_eV": -4.9, "upper_mark_eV": -0.5}}, "shares_within_0.3_eV_of_the_valence_band_top_percent": {"O 2p": 96, "Nb 4d": 2, "the rest": 2}, "shares_within_0.3_eV_of_the_conduction_band_bottom_percent": {"Nb 4d": 91, "O 2p": 8, "the rest": 2}, "shares_of_the_highest_filled_state_percent": {"O 2p": 96, "Nb 4d": 2, "the rest": 2}, "shares_of_the_lowest_empty_state_percent": {"Nb 4d": 94, "O 2p": 4, "the rest": 1}}, "ground_state": {"method": "r²SCAN", "program": "our DFT code", "energy_above_hull_meV_per_atom": 85, "magnetic_order": "none"}, "run_times": {"this_property": ["Our DFT code, r²SCAN single point with density of states (58 atoms, 75 k-points, 300-point k-mesh for the density of states): 68 s on 16 vCPUs (AMD EPYC)."]}}